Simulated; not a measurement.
{"formula": "Ca2AlTiO5", "space_group": "Cc", "property": "Bader charges", "method": {"name": "r²SCAN+U (U = 1.4 eV on Ti), with Bader's analysis of the density", "program": "our DFT code", "known_error": "In our tests on over 100 crystals, our DFT code's and VASP's mean charges of an element differed by 0.01 e in the median, and by about 0.3 e at most, in perchlorates, where our DFT code's match a calculation with all the electrons."}, "notes": ["Sites are numbered by element in the order of the structure's list, and are given only where an element's atoms differ by 0.05 e or more.", "A Bader charge is not an oxidation state: in a salt it's usually smaller, and in an alloy it also counts how the atoms share the space.", "Our own script averages the atoms' charges, and gives any maximum of the density on a bond between two like atoms of a non-metal or metalloid to those atoms.", "The remaining notes are on the crystal's structure and ground state.", "r²SCAN+U can choose the wrong magnetic order, or give one to a crystal that really has none.", "A U can give moments to a compound with one d electron that really has none, as it does the metal SrVO₃, and VO₂, whose ions really pair.", "With a U, an order of the d orbitals can distort a crystal far more than it really does."], "caution": "The crystal's structure or ground state is in some doubt; see the notes after the results.", "structure": {"cell": {"a": 15.404, "b": 5.653, "c": 5.456, "beta": 110.07}, "sites": [["Ca", "4a", 0, 0.2209, 0], ["Ca", "4a", 0.2263, 0.2754, 0.1593], ["Al", "4a", 0.3606, 0.1781, 0.7855], ["Ti", "4a", 0.1122, 0.2511, 0.5827], ["O", "4a", 0.0934, 0.4577, 0.8444], ["O", "4a", 0.1308, 0.0429, 0.3212], ["O", "4a", 0.2598, 0.332, 0.7597], ["O", "4a", 0.359, 0.0871, 0.4656], ["O", "4a", 0.4654, 0.3267, 0.9189]], "relaxed_in": "r²SCAN+U (U = 1.4 eV on Ti)", "starting_structure": "a calculated one from the Materials Project"}, "values": {"mean_charges_e": {"Ca": 1.58, "Al": 2.55, "Ti": 2.02, "O": -1.55}, "charges_of_unlike_sites_e": {"O1": -1.42, "O2": -1.42, "O3": -1.6, "O4": -1.69, "O5": -1.6}, "mean_basin_volumes_Å3": {"Ca": 11.9, "Al": 3.6, "Ti": 8.0, "O": 15.2}}, "ground_state": {"method": "r²SCAN+U", "program": "our DFT code", "energy_above_hull_meV_per_atom": 13, "magnetic_order": "ferromagnetic", "kind_of_order_is_decided_in_this_method": false}, "notes_on_the_results": {"notes": ["The remaining notes are on the crystal's structure and ground state.", "The crystal's relaxation began in space group Ima2 with 18 atoms in the primitive cell, and didn't keep that symmetry.", "The magnetic order is undecided, since the lowest states are too close to rank with confidence."]}, "run_times": {"this_property": ["Our DFT code, r²SCAN+U single point with Bader charges (18 atoms, 288 k-points, spin-polarised): 80 s on 16 vCPUs (AMD EPYC)."]}}